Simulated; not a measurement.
{"formula": "WMo2Fe", "space_group": "Cmm2", "property": "magnetic ground state among collinear orders", "method": {"name": "r²SCAN", "program": "dft", "known_error": "On metals of V to Ni other than oxides and halides in our tests, it told rightly whether a magnet has a net moment or is an antiferromagnet in 82 of 96, made strong magnets' net moments 14% too large on average, and gave moments to 13 of 22 that have no magnetic order. Its competing phases and elements may have used any of our builds. Put on one zero, their energies agreed within 0.13 meV per atom in nine of ten, but about one magnetic run in fifty ended in another state."}, "notes": ["The moments are spins alone, and a site's is that within a sphere whose radius is about 0.4 of its atom's shortest bond.", "A label such as Mo1 counts that element's sites, in the structure's order.", "The values with spin–orbit coupling rest on a further run, with no atom moved and the spins started along c. All the others leave it out.", "r²SCAN puts the magnetic metals Cr, Fe and Co too low in energy beside many of their compounds, so one that has been made can seem unstable, most of all where that element is among its competing phases.", "Plain r²SCAN's moments in the antiferromagnetic metals that we tested were about right where the measured ones are large, but 1 to 2 μB too high where those are about 2 μB or less. Plain r²SCAN also gives moments, small or large, to many metals that have no magnetic order."], "caution": "Some of these results are doubtful; see the notes after them.", "values": {"magnetic_order": "antiferromagnetic", "kind_of_order_is_decided_in_this_method": true, "net_moment_μB_per_formula_unit": 0.0, "site_moments_μB": {"W": [0.06, -0.06], "Mo1": [0.06, -0.06], "Fe": [2.7, -2.7]}, "with_spin_orbit": {"sizes_of_spin_moments_μB": {"Fe": 2.69}}, "without_it_on_the_same_k_points": {"sizes_of_spin_moments_μB": {"Fe": 2.7}}, "list_of_orders": [{"order": "the ground state's order (spins opposed in none of the Fe–Fe pairs at 2.69 Å and all at 8.65 Å)", "energy_meV_per_magnetic_atom": -24}, {"order": "spins opposed in none of the Fe–Fe pairs at 2.69 Å and half at 8.65 Å", "energy_meV_per_magnetic_atom": -10.1}, {"order": "parallel spins", "energy_meV_per_magnetic_atom": 0}, {"order": "spins opposed in 1/4 of the Fe–Fe pairs at 2.69 Å and all at 8.65 Å", "energy_meV_per_magnetic_atom": 79}, {"order": "spins opposed in all of the Fe–Fe pairs at 2.69 Å and none at 8.65 Å", "energy_meV_per_magnetic_atom": 230}]}, "structure": {"cell": {"a": 3.148, "b": 4.342, "c": 8.673}, "sites": [["W", "2a", 0, 0, 0], ["Mo", "2a", 0, 0, 0.4805], ["Mo", "2b", 0, 0.5, 0.7398], ["Fe", "2b", 0, 0.5, 0.2403]], "relaxed_in": "r²SCAN", "starting_structure": "a calculated one from the Alexandria database"}, "ground_state": {"method": "r²SCAN", "program": "dft", "energy_above_hull_meV_per_atom": 100}, "notes_on_the_results": {"notes": ["By their coarse meshes of k-points, the list's energies can be several meV off.", "Spins are parallel out to 8.16 Å, and opposed in half of the Fe–Fe pairs at 8.68 Å and in all at 9.08 Å. The spins form alternating (001) layers, 8.7 Å apart.", "This is the lowest state found from 12 collinear starts. The list's distances and energies, per Fe, are from rougher runs with fewer k-points, on the structure relaxed from parallel spins. With the two compared states relaxed and with the full k-points, this state lies 20 meV per Fe below parallel spins. The list leaves out further states, from +153 up."]}}